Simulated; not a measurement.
{"series": "The ions of TiCl₄₋ₙ(NEtMe)ₙ, in the gas", "what_changes": "the number of Cl ligands that NEtMe replaces, n", "about": "These values are gathered from the members' own records, and the series may have further members that aren't given here. A pair of members is compared in the methods that have both. The methods disagree on it if two put it in opposite orders, each by more than any stated margin, and it's otherwise too close to tell if one is within that margin. Signs are counted likewise. A percentage is null where the mean size is within the margin. Agreement between methods doesn't show that they're right.", "quantities": [{"quantity": "the vertical ionisation energy, in eV", "methods_and_checks": ["Single points in PySCF, in a triple-zeta basis with diffuse functions (quadruple zeta for CCSD(T)), on ωB97X-D3(BJ) structures, with a shared spin–orbit shift and, unless the value is vertical, zero-point energy. A member may never have been made. The check that follows covers only the members that are marked as within it. On 24 measured vertical ionisation energies of transition metals' compounds (d⁰ and d¹⁰ halides and oxides, metallocenes and two carbonyls), ωB97M-V is off by a mean of 0.22 eV (2.3%), which passes the limit of 5% that was set beforehand, as do its trends."], "members": [{"member": "TiCl4", "note": "It's within the check.", "ωB97M-V": 11.83, "PBE0-D3(BJ)": 11.47, "r²SCAN-D4": 11.17, "B2GP-PLYP-D3(BJ)": 11.67, "CCSD(T)": 11.81}, {"member": "TiCl3(NEtMe)", "ωB97M-V": 9.32, "PBE0-D3(BJ)": 9.12, "r²SCAN-D4": 8.96, "B2GP-PLYP-D3(BJ)": 9.36}, {"member": "Ti(NEtMe)4", "ωB97M-V": 7.33, "PBE0-D3(BJ)": 6.94, "r²SCAN-D4": 6.66, "B2GP-PLYP-D3(BJ)": 7.21}], "agreement": {"margin": 0.05, "all methods": {"on_each_member's_sign": {"agree": 3, "disagree": 0}, "on_each_pair's_order": {"agree": 3, "disagree": 0}}, "PBE0-D3(BJ) against ωB97M-V": {"on_each_member's_sign": {"agree": 3, "disagree": 0}, "on_each_pair's_order": {"agree": 3, "disagree": 0}, "mean_difference": -0.317, "mean_absolute_difference_as_percent_of_the_mean_size": 3.3, "mean_absolute_difference_in_changes_between_members_as_percent_of_their_mean_size": 4.2}, "r²SCAN-D4 against ωB97M-V": {"on_each_member's_sign": {"agree": 3, "disagree": 0}, "on_each_pair's_order": {"agree": 3, "disagree": 0}, "mean_difference": -0.563, "mean_absolute_difference_as_percent_of_the_mean_size": 5.9, "mean_absolute_difference_in_changes_between_members_as_percent_of_their_mean_size": 6.9}, "B2GP-PLYP-D3(BJ) against ωB97M-V": {"on_each_member's_sign": {"agree": 3, "disagree": 0}, "on_each_pair's_order": {"agree": 3, "disagree": 0}, "mean_difference": -0.08, "mean_absolute_difference_as_percent_of_the_mean_size": 1.1, "mean_absolute_difference_in_changes_between_members_as_percent_of_their_mean_size": 4.4}}}, {"quantity": "the adiabatic ionisation energy, in eV", "methods_and_checks": ["Single points in PySCF, in a triple-zeta basis with diffuse functions (quadruple zeta for CCSD(T)), on ωB97X-D3(BJ) structures, with a shared spin–orbit shift and, unless the value is vertical, zero-point energy. A member may never have been made. Each ion has the lowest form that any start reached. Other isomers weren't searched for, and may lie lower. The check that follows covers only the members that are marked as within it. On 23 measured adiabatic ionisation energies of transition metals' compounds (small oxides, carbonyls, Cp compounds and three monofluorides), ωB97M-V is off by a mean of 0.22 eV (2.9%), which passes the limit of 5% that was set beforehand, as do its trends."], "members": [{"member": "TiCl4", "ωB97M-V": 11.32, "PBE0-D3(BJ)": 11.15, "r²SCAN-D4": 11.11, "B2GP-PLYP-D3(BJ)": 11.29, "CCSD(T)": 11.39}, {"member": "TiCl3(NEtMe)", "note": "In ωB97M-V the form found of TiCl3(NEtMe)⁺ lies 0.56 eV above TiCl3 and NEtMe⁺ (rearranged), so it's at best metastable, and a loose complex of those would be lower.", "ωB97M-V": 8.65, "PBE0-D3(BJ)": 8.5, "r²SCAN-D4": 8.4, "B2GP-PLYP-D3(BJ)": 8.68}, {"member": "Ti(NEtMe)4", "ωB97M-V": 6.68, "PBE0-D3(BJ)": 6.51, "r²SCAN-D4": 6.38, "B2GP-PLYP-D3(BJ)": 6.59}], "agreement": {"margin": 0.05, "all methods": {"on_each_member's_sign": {"agree": 3, "disagree": 0}, "on_each_pair's_order": {"agree": 3, "disagree": 0}}, "PBE0-D3(BJ) against ωB97M-V": {"on_each_member's_sign": {"agree": 3, "disagree": 0}, "on_each_pair's_order": {"agree": 3, "disagree": 0}, "mean_difference": -0.163, "mean_absolute_difference_as_percent_of_the_mean_size": 1.8, "mean_absolute_difference_in_changes_between_members_as_percent_of_their_mean_size": 0.4}, "r²SCAN-D4 against ωB97M-V": {"on_each_member's_sign": {"agree": 3, "disagree": 0}, "on_each_pair's_order": {"agree": 3, "disagree": 0}, "mean_difference": -0.253, "mean_absolute_difference_as_percent_of_the_mean_size": 2.9, "mean_absolute_difference_in_changes_between_members_as_percent_of_their_mean_size": 1.9}, "B2GP-PLYP-D3(BJ) against ωB97M-V": {"on_each_member's_sign": {"agree": 3, "disagree": 0}, "on_each_pair's_order": {"agree": 3, "disagree": 0}, "mean_difference": -0.03, "mean_absolute_difference_as_percent_of_the_mean_size": 0.6, "mean_absolute_difference_in_changes_between_members_as_percent_of_their_mean_size": 2.6}}}, {"quantity": "the adiabatic electron affinity, in eV", "methods_and_checks": ["Single points in PySCF, in a triple-zeta basis with diffuse functions (quadruple zeta for CCSD(T)), on ωB97X-D3(BJ) structures, with a shared spin–orbit shift and, unless the value is vertical, zero-point energy. A member may never have been made. Each ion has the lowest form that any start reached. Other isomers weren't searched for, and may lie lower. The check that follows covers only the members that are marked as within it. On 36 measured adiabatic electron affinities of transition metals' compounds (mostly oxides and carbonyls, with only two halides), ωB97M-V is off by a mean of 0.20 eV (9.8%), which passes the limit of 12% that was set beforehand, as do its trends."], "members": [{"member": "TiCl4", "note": "ωB97M-V is 0.38 eV from CCSD(T) for this value, so the main value is unsure. CCSD(T) is unsure, since its triples move it by 0.69 eV for this value.", "ωB97M-V": 3.11, "PBE0-D3(BJ)": 2.84, "r²SCAN-D4": 2.45, "B2GP-PLYP-D3(BJ)": 2.64, "CCSD(T)": 2.73}, {"member": "TiCl3(NEtMe)", "ωB97M-V": 2.32, "PBE0-D3(BJ)": 2.09, "r²SCAN-D4": 1.75, "B2GP-PLYP-D3(BJ)": 1.85}, {"member": "Ti(NEtMe)4", "ωB97M-V": 0.6, "PBE0-D3(BJ)": 0.4, "r²SCAN-D4": 0.19, "B2GP-PLYP-D3(BJ)": 0.14}], "agreement": {"margin": 0.05, "all methods": {"on_each_member's_sign": {"agree": 3, "disagree": 0}, "on_each_pair's_order": {"agree": 3, "disagree": 0}}, "PBE0-D3(BJ) against ωB97M-V": {"on_each_member's_sign": {"agree": 3, "disagree": 0}, "on_each_pair's_order": {"agree": 3, "disagree": 0}, "mean_difference": -0.233, "mean_absolute_difference_as_percent_of_the_mean_size": 11.6, "mean_absolute_difference_in_changes_between_members_as_percent_of_their_mean_size": 2.8}, "r²SCAN-D4 against ωB97M-V": {"on_each_member's_sign": {"agree": 3, "disagree": 0}, "on_each_pair's_order": {"agree": 3, "disagree": 0}, "mean_difference": -0.547, "mean_absolute_difference_as_percent_of_the_mean_size": 27.2, "mean_absolute_difference_in_changes_between_members_as_percent_of_their_mean_size": 10.0}, "B2GP-PLYP-D3(BJ) against ωB97M-V": {"on_each_member's_sign": {"agree": 3, "disagree": 0}, "on_each_pair's_order": {"agree": 3, "disagree": 0}, "mean_difference": -0.467, "mean_absolute_difference_as_percent_of_the_mean_size": 23.2, "mean_absolute_difference_in_changes_between_members_as_percent_of_their_mean_size": 0.4}}}, {"quantity": "the peak of the total cross section for ionisation by electrons, in Å²", "methods_and_checks": ["The binary-encounter-Bethe (BEB) model, on PySCF's Hartree–Fock orbitals with its threshold moved to DFT's ionisation energy, or on G₀W₀'s levels from ωB97X-D3(BJ). Both have core potentials beyond Ne. On 1 measured peak cross section of a transition metal's compound, BEB on Hartree–Fock's levels is off by 0.30 Å² (2.0%), but that is too few to judge."], "members": [{"member": "TiCl4", "BEB on Hartree–Fock's levels": 14.7, "BEB on G₀W₀'s levels": 16.5}, {"member": "TiCl3(NEtMe)", "BEB on Hartree–Fock's levels": 21.5, "BEB on G₀W₀'s levels": 24.6}, {"member": "Ti(NEtMe)4", "BEB on Hartree–Fock's levels": 45.3, "BEB on G₀W₀'s levels": 52.2}], "agreement": {"BEB on G₀W₀'s levels against BEB on Hartree–Fock's levels": {"on_each_member's_sign": {"agree": 3, "disagree": 0}, "on_each_pair's_order": {"agree": 3, "disagree": 0}, "mean_difference": 3.93, "mean_absolute_difference_as_percent_of_the_mean_size": 14.5, "mean_absolute_difference_in_changes_between_members_as_percent_of_their_mean_size": 16.7}}}, {"quantity": "the mean static electronic polarisability, in Å³", "methods_and_checks": ["ωB97M-V without its VV10 term, in PySCF, with all electrons in x2c-TZVPPall and diffuse functions. The polarisability is the electronic part alone, from the dipole in small static fields. The check that follows covers only the members that are marked as within it. On 16 measured polarisabilities (of hydrides, halides, three metallocenes and OsO4), ωB97M-V is off by a mean of 0.31 Å³ (3.6%), which passes the limit of 6% that was set beforehand, as do its trends."], "members": [{"member": "TiCl4", "ωB97M-V": 13.9}, {"member": "TiCl3(NEtMe)", "ωB97M-V": 18.9}, {"member": "Ti(NEtMe)4", "ωB97M-V": 34.2}]}]}